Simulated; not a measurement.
{"material": "amorphous SiO₂/largely crystalline HfO₂ with an oxide layer of 50% Lu and 50% Nb", "family": "dipole layers between amorphous silica and largely crystalline hafnia", "design": {"dopant": "Nb", "codopant": "Lu", "share": 50}, "added_cations_1e14_per_cm2": {"Lu": 3.63, "Nb": 3.63}, "method": "Learned potentials made this structure. NEP89 quenched the two films, and PET-MAD relaxed them, and then, with every mass set to 25 u, melted the middle of the stack at 5000 K, held it at 3200 K for 4.5 ps, cooled it to 1400 K in 9 ps and then to 100 K, and relaxed it. r²SCAN at 500 eV (PAW, Γ point, dipole correction) then relaxed it for up to 12 steps, towards 0.12 eV/Å. Atoms tagged 0 stayed where the potentials put them, and those tagged 2 moved as one body. The undoped stacks' and crystalline oxides' values were calculated beforehand in the DFT code, with the same PAW files. A threshold shift is the vacuum step of a blank, which is the same stack with a layer of HfO₂, less this stack's.", "check_against_measurements": "This method missed its check: for six elements, differences between mean shifts were 0.32 V off, where 0.25 was allowed and predicting no change gives 0.44. That supports a large change's direction, and not its size. The other quantities are unchecked. No measured shift was compared for Lu. No measured shift was compared for Nb.", "limits": "There is no silicon channel, gate metal or fixed charge, and the layer was put at the interface by hand. The potentials have no explicit long-range electrostatics. PET-MAD's energies favour large dipoles more than r²SCAN's do, so it probably exaggerates differences between layers. The slab's free faces can set its gap. The melt's height is fixed by an assumed volume for each oxide, which the added thickness mostly repeats.", "note": "This is one small glass. Its step scatters from glass to glass by 0.6 to 1.2 V, depending on the layer, so only the mean of many is a prediction. A state's shares are as the DFT code divides it among the atoms, and another division would give other shares.", "zero_of_the_shifts": "The blank only adds HfO₂ to HfO₂, which should shift nothing, yet its vacuum step lies 0.26 ± 0.05 V from that of the stack with no layer, for an unknown cause. So the zero of these shifts is unsure by about that much, and those from the blank were mostly more negative than the measured ones.", "threshold_shift_of_all_cells_V": {"mean": 0.104, "standard_error": 0.074, "cells": 128, "mean_from_the_stack_with_no_layer": 0.369}, "r2SCAN": {"vacuum_step_hafnia_less_silica_eV": -1.462, "slab_gap_eV": 3.461, "highest_filled_state_shares": {"O": 0.96, "Si": 0.0, "Hf": 0.04, "Nb": 0.0, "Lu": 0.0}, "lowest_empty_state_shares": {"O": 0.35, "Si": 0.01, "Hf": 0.08, "Nb": 0.56, "Lu": 0.0}, "threshold_shift_V": 0.694, "largest_force_left_eV_per_angstrom": 0.093, "dopants": {"Lu": {"effective_coordination_number": 5.25, "oxygen_bond_angstrom": 2.213, "share_of_its_oxygens_on_Si": 0.6, "share_of_its_oxygens_on_Hf": 0.5}, "Nb": {"effective_coordination_number": 5.03, "oxygen_bond_angstrom": 1.952, "share_of_its_oxygens_on_Si": 0.18, "share_of_its_oxygens_on_Hf": 0.77}}, "Si_O_Si_bridges": 39, "oxygens_on_one_Si": 18, "O_O_bonds": 0}, "structure_from_the_learned_potentials": {"cell_angstrom": [10.5, 10.5, 30.0], "elements": "O Si Si O O Si Si O O Si O O O O O O Si Si O O O O O Si O O O O O Si O O Si Si Si O O O O O Si O Si O O Si O Si O O O O O O Si Si Si O Si O Si O O O O O Si Si Si O O O O O Hf O O O O O Hf O Hf O Hf O O O O Hf O O O O O Hf O Hf Hf O Hf O O Hf Hf O O O O Hf O O Hf O O Hf Hf O Hf Hf O Hf Hf O O O Hf O O O O Hf O Hf O O Hf Hf O O O O O O O O O O O O O O O O Nb Lu Lu Nb Nb O O O O Nb Lu O Lu O", "tags": "100010010110110111110011000011111010011100101100100110011100101100100111222212212121221211222221122221211212112212211212111111212112211222111111111111111111111111111111", "positions_angstrom": [[1.738, 2.014, 10.776], [0.858, 0.258, 6.806], [0.683, 7.931, 6.458], [0.767, 7.976, 8.088], [7.239, 1.778, 18.534], [5.648, 7.048, 6.713], [1.409, 3.101, 6.871], [5.105, 6.876, 13.065], [6.904, 7.275, 5.66], [2.494, 0.619, 11.066], [8.829, 10.468, 11.997], [8.52, 2.298, 8.334], [6.204, 9.616, 9.705], [1.043, 1.658, 15.287], [2.857, 6.079, 8.178], [1.832, 9.722, 10.483], [5.224, 9.835, 11.0], [8.695, 1.559, 12.322], [0.114, 4.736, 14.219], [1.724, 7.324, 10.321], [10.346, 3.455, 6.613], [1.143, 9.414, 5.924], [1.806, 5.793, 15.932], [9.341, 9.093, 11.375], [4.306, 6.373, 6.057], [8.108, 4.556, 7.112], [7.948, 8.412, 7.745], [8.141, 2.042, 5.86], [8.085, 8.118, 11.154], [8.278, 3.008, 9.764], [4.547, 2.76, 19.397], [1.505, 6.62, 13.424], [4.988, 6.842, 11.435], [8.178, 8.204, 6.124], [6.106, 6.03, 14.069], [1.36, 10.481, 8.329], [1.685, 6.778, 5.93], [4.073, 0.48, 10.675], [6.407, 6.309, 10.917], [2.304, 0.156, 12.632], [8.206, 0.493, 6.414], [6.148, 6.028, 7.861], [4.383, 3.701, 14.387], [6.993, 0.261, 7.509], [9.311, 1.612, 16.917], [9.569, 8.842, 15.927], [1.627, 2.932, 8.458], [8.802, 3.104, 6.937], [9.962, 9.305, 9.904], [5.395, 8.51, 7.442], [6.852, 3.969, 9.363], [9.898, 3.412, 10.04], [3.864, 5.92, 10.738], [9.749, 0.4, 6.928], [2.838, 5.842, 6.584], [1.029, 3.25, 9.93], [8.018, 6.539, 10.811], [9.022, 5.768, 11.794], [6.639, 9.308, 8.177], [1.596, 1.596, 6.238], [1.658, 5.321, 14.372], [2.412, 4.269, 6.298], [4.395, 8.371, 11.153], [7.846, 2.172, 11.059], [9.667, 7.594, 5.935], [8.064, 9.692, 5.419], [2.503, 6.009, 9.801], [0.899, 9.18, 9.179], [7.376, 5.182, 8.429], [8.394, 6.104, 9.291], [5.946, 10.071, 12.389], [1.67, 4.692, 10.277], [4.582, 6.528, 22.769], [4.252, 8.277, 24.58], [3.104, 10.028, 24.154], [7.061, 4.778, 24.534], [3.198, 4.693, 20.731], [9.505, 8.28, 24.577], [7.104, 10.031, 22.575], [3.855, 5.136, 17.974], [0.44, 1.278, 23.048], [8.669, 6.788, 20.134], [5.696, 4.777, 23.056], [5.932, 1.21, 20.957], [3.106, 3.027, 24.152], [1.809, 4.783, 24.53], [3.366, 9.757, 15.0], [7.11, 6.522, 22.573], [0.623, 5.078, 20.858], [3.905, 9.86, 16.927], [4.58, 3.028, 22.761], [4.578, 10.03, 22.77], [9.831, 6.531, 22.764], [1.807, 1.278, 24.52], [9.504, 4.783, 24.581], [4.871, 9.983, 20.486], [0.586, 9.271, 16.478], [8.36, 6.528, 24.157], [5.695, 1.28, 23.059], [9.502, 1.274, 24.576], [8.358, 3.029, 24.162], [10.065, 2.267, 12.692], [1.854, 3.032, 22.568], [9.956, 5.368, 19.297], [2.616, 2.714, 20.599], [7.11, 3.028, 22.576], [2.946, 8.04, 17.1], [9.83, 3.032, 22.772], [7.616, 9.446, 19.568], [9.656, 6.506, 13.534], [9.824, 10.028, 22.759], [7.063, 8.277, 24.526], [2.724, 0.994, 14.442], [1.854, 10.025, 22.567], [1.859, 6.527, 22.568], [7.125, 10.396, 17.877], [3.661, 3.073, 17.697], [4.249, 1.282, 24.58], [9.388, 8.634, 19.321], [3.106, 6.527, 24.155], [8.397, 3.969, 19.594], [6.52, 2.982, 20.124], [6.737, 6.608, 20.423], [5.68, 8.181, 20.99], [10.065, 4.184, 17.686], [10.039, 7.32, 15.477], [0.445, 4.782, 23.053], [0.518, 8.394, 20.791], [1.811, 8.28, 24.524], [3.33, 0.773, 20.708], [5.615, 6.385, 15.589], [8.358, 10.027, 24.156], [7.06, 1.282, 24.535], [2.359, 6.4, 20.561], [3.122, 8.586, 20.476], [4.251, 4.774, 24.575], [0.444, 8.281, 23.049], [5.692, 8.279, 23.056], [5.646, 4.488, 13.741], [6.108, 6.825, 18.502], [8.11, 3.756, 15.855], [8.646, 9.132, 17.279], [4.592, 3.776, 15.991], [0.97, 1.315, 20.926], [10.33, 8.3, 12.432], [5.986, 4.816, 20.876], [7.669, 6.395, 13.96], [10.04, 7.153, 18.083], [1.606, 6.294, 18.71], [1.941, 2.713, 18.65], [5.214, 10.022, 18.544], [8.742, 9.497, 14.738], [0.041, 10.256, 19.113], [3.319, 1.319, 16.624], [1.676, 10.046, 20.293], [9.709, 2.694, 14.721], [2.038, 8.285, 12.178], [1.291, 7.243, 17.019], [8.436, 3.211, 17.544], [7.872, 1.656, 13.747], [4.24, 2.169, 13.922], [2.432, 10.239, 18.488], [6.48, 4.113, 17.965], [5.489, 5.542, 17.302], [0.881, 0.917, 17.401], [2.906, 4.368, 14.021], [6.906, 10.352, 14.197], [5.97, 10.211, 16.164]]}, "structure_after_r2SCAN": {"cell_angstrom": [10.5, 10.5, 30.0], "elements": "O Si Si O O Si Si O O Si O O O O O O Si Si O O O O O Si O O O O O Si O O Si Si Si O O O O O Si O Si O O Si O Si O O O O O O Si Si Si O Si O Si O O O O O Si Si Si O O O O O Hf O O O O O Hf O Hf O Hf O O O O Hf O O O O O Hf O Hf Hf O Hf O O Hf Hf O O O O Hf O O Hf O O Hf Hf O Hf Hf O Hf Hf O O O Hf O O O O Hf O Hf O O Hf Hf O O O O O O O O O O O O O O O O Nb Lu Lu Nb Nb O O O O Nb Lu O Lu O", "tags": "100010010110110111110011000011111010011100101100100110011100101100100111222212212121221211222221122221211212112212211212111111212112211222111111111111111111111111111111", "positions_angstrom": [[1.7, 2.008, 10.772], [0.858, 0.258, 6.806], [0.683, 7.931, 6.458], [0.767, 7.976, 8.088], [7.182, 1.759, 18.534], [5.648, 7.048, 6.713], [1.409, 3.101, 6.871], [5.074, 6.892, 13.052], [6.904, 7.275, 5.66], [2.478, 0.625, 11.048], [8.824, 10.484, 11.988], [8.52, 2.298, 8.334], [6.197, 9.62, 9.7], [0.975, 1.659, 15.276], [2.857, 6.079, 8.178], [1.835, 9.717, 10.478], [5.194, 9.852, 10.969], [8.66, 1.567, 12.316], [0.057, 4.755, 14.198], [1.708, 7.319, 10.327], [10.346, 3.455, 6.613], [1.143, 9.414, 5.924], [1.734, 5.778, 15.926], [9.327, 9.108, 11.37], [4.306, 6.373, 6.057], [8.108, 4.556, 7.112], [7.948, 8.412, 7.745], [8.141, 2.042, 5.86], [8.068, 8.137, 11.147], [8.27, 3.012, 9.759], [4.451, 2.73, 19.391], [1.46, 6.641, 13.43], [4.963, 6.859, 11.424], [8.178, 8.204, 6.124], [6.059, 6.034, 14.06], [1.36, 10.481, 8.329], [1.685, 6.778, 5.93], [4.054, 0.501, 10.64], [6.383, 6.34, 10.898], [2.298, 0.164, 12.616], [8.206, 0.493, 6.414], [6.148, 6.028, 7.861], [4.323, 3.71, 14.366], [6.993, 0.261, 7.509], [9.248, 1.637, 16.908], [9.486, 8.848, 15.925], [1.627, 2.932, 8.458], [8.802, 3.104, 6.937], [9.96, 9.318, 9.904], [5.395, 8.51, 7.442], [6.852, 3.969, 9.363], [9.883, 3.434, 10.029], [3.848, 5.927, 10.732], [9.749, 0.4, 6.928], [2.838, 5.842, 6.584], [1.012, 3.255, 9.922], [7.994, 6.559, 10.8], [8.982, 5.782, 11.795], [6.639, 9.308, 8.177], [1.596, 1.596, 6.238], [1.601, 5.331, 14.361], [2.412, 4.269, 6.298], [4.38, 8.387, 11.128], [7.828, 2.174, 11.046], [9.667, 7.594, 5.935], [8.064, 9.692, 5.419], [2.49, 6.008, 9.796], [0.899, 9.18, 9.179], [7.376, 5.182, 8.429], [8.386, 6.11, 9.29], [5.903, 10.109, 12.36], [1.666, 4.689, 10.271], [4.508, 6.486, 22.756], [4.178, 8.236, 24.566], [3.029, 9.986, 24.14], [6.987, 4.736, 24.52], [3.11, 4.665, 20.72], [9.431, 8.239, 24.564], [7.03, 9.99, 22.561], [3.781, 5.128, 17.977], [0.366, 1.236, 23.034], [8.6, 6.791, 20.138], [5.622, 4.736, 23.042], [5.837, 1.168, 20.937], [3.032, 2.986, 24.138], [1.735, 4.742, 24.516], [3.27, 9.747, 14.992], [7.035, 6.48, 22.559], [0.531, 5.049, 20.839], [3.823, 9.855, 16.918], [4.506, 2.986, 22.747], [4.504, 9.989, 22.756], [9.757, 6.49, 22.751], [1.733, 1.236, 24.506], [9.43, 4.742, 24.567], [4.78, 9.924, 20.478], [0.493, 9.286, 16.479], [8.286, 6.487, 24.144], [5.62, 1.238, 23.045], [9.428, 1.232, 24.562], [8.284, 2.987, 24.149], [10.016, 2.299, 12.689], [1.78, 2.99, 22.554], [9.875, 5.38, 19.278], [2.536, 2.676, 20.586], [7.036, 2.987, 22.562], [2.853, 8.035, 17.096], [9.756, 2.99, 22.758], [7.532, 9.453, 19.571], [9.613, 6.534, 13.518], [9.75, 9.986, 22.746], [6.989, 8.236, 24.512], [2.664, 0.995, 14.441], [1.78, 9.984, 22.553], [1.784, 6.486, 22.554], [7.027, 10.38, 17.883], [3.583, 3.07, 17.686], [4.175, 1.241, 24.566], [9.295, 8.637, 19.32], [3.032, 6.485, 24.142], [8.285, 4.009, 19.552], [6.423, 2.939, 20.102], [6.676, 6.554, 20.415], [5.617, 8.126, 20.972], [9.979, 4.214, 17.658], [9.969, 7.325, 15.483], [0.371, 4.74, 23.039], [0.432, 8.377, 20.778], [1.737, 8.238, 24.511], [3.244, 0.731, 20.699], [5.571, 6.38, 15.582], [8.284, 9.986, 24.142], [6.986, 1.241, 24.521], [2.273, 6.368, 20.543], [3.035, 8.542, 20.467], [4.177, 4.732, 24.561], [0.37, 8.24, 23.036], [5.618, 8.238, 23.042], [5.591, 4.494, 13.726], [6.09, 6.769, 18.48], [8.026, 3.782, 15.84], [8.546, 9.133, 17.264], [4.508, 3.783, 15.974], [0.884, 1.292, 20.911], [10.308, 8.315, 12.429], [5.908, 4.771, 20.87], [7.619, 6.408, 13.944], [9.959, 7.173, 18.076], [1.507, 6.262, 18.692], [1.865, 2.692, 18.632], [5.129, 9.96, 18.536], [8.672, 9.487, 14.718], [-0.038, 10.248, 19.106], [3.24, 1.313, 16.612], [1.586, 10.021, 20.276], [9.662, 2.725, 14.717], [2.026, 8.299, 12.182], [1.204, 7.229, 17.011], [8.352, 3.226, 17.527], [7.83, 1.657, 13.736], [4.177, 2.172, 13.915], [2.357, 10.232, 18.484], [6.366, 4.046, 17.935], [5.415, 5.513, 17.285], [0.806, 0.934, 17.395], [2.85, 4.383, 13.994], [6.828, 10.366, 14.188], [5.878, 10.221, 16.159]]}, "run_times": ["melt and quench of 2 cells with the learned potential PET-MAD, 64 runs (168 atoms): 2,389 to 7,216 s each on 4 vCPUs (AMD EPYC, Intel Xeon).", "r²SCAN relaxation, 128 runs (168 atoms): 129 to 948 s each on 16 vCPUs (AMD EPYC, Intel Xeon).", "HSE06 single point, 4 runs (168 atoms): 418 to 875 s each on 16 vCPUs (AMD EPYC, Intel Xeon)."]}